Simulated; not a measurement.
{"material": "amorphous Si₆₉Ge₃₁ oxide", "family": "silicate glasses and oxynitrides", "design": {"base": "Si", "second": "Ge", "second_percent": 31, "third": null, "third_percent": 0, "fourth": null, "fourth_percent": 0, "nitrogen": 0}, "nominal_atomic_percent": {"Ge": 10.33, "O": 66.67, "Si": 23.0}, "method": "One cell of this glass, which learned potentials quenched from the melt and DFT then relaxed. One cell's values scatter about the glass's. Springs kept the hot anions from pairing. So fast a quench leaves more disorder than a real glass has, and the composition may really crystallise or unmix. VASP then calculated the cells in r²SCAN+rVV10 at one k-point, without spin. A cell counts as relaxed if no force is over 0.15 eV/Å. A learned potential proposes how the ions follow a strain or a field, and directions in which it slides are pinned. That can leave one cell's modulus a fifth too high. The moduli are Voigt's averages, an upper bound. Neighbours are counted within 1.32 times the cation's usual distance to its three nearest anions, and their means are over the cations. The mean bond length averages each kind of bond's median. The formation energy is from the elements' crystals and molecules, whose runs had their own cutoff and k-meshes, with no correction. The electrons' responses are plain r²SCAN's. The spectrum is of independent electrons on a finer mesh, with the empty bands raised by HSE06's shift. Tauc's line is fitted where α is 30,000 to 100,000 per cm, and no gap is given where it ends well below the cells' lowest transitions. The index is at 633 nm, from ε∞ in a finite field, with that spectrum's dispersion.", "check_against_measurements": {"summary": "Against measurements on dense films and bulk glasses of oxides and oxynitrides, this method's mean error, and its root-mean-square error in a change, were: density 1% low and 5% (45 cases); Young's modulus 18% low and 21% (29 cases); index 1% high and 3% (34 cases); dielectric constant κ 3% low and 37% (76 cases); Tauc gap 13% low and 23% (31 cases, and 1 with no value). Over amorphous materials of all sorts, they were 1% high and 2% for 50 bond lengths, and 1% high and 13% for 53 coordination numbers. No formation energy or thermal conductivity was compared.", "properties": {"density": {"bar": "met", "least_change_taken_as_resolved": "12%"}, "Young's modulus": {"bar": "missed, with an error in a change of 21% (23% among films), against a bar of 11% and 64% for predicting no change", "least_change_taken_as_resolved": "26%"}, "refractive index": {"bar": "missed, with an error in a change of 4.1% among films, against a bar of 3.5% and 19% for predicting no change", "least_change_taken_as_resolved": "7%"}, "dielectric constant κ": {"bar": "missed, with an error in a change of 37% (45% among films), against a bar of 15% and 90% for predicting no change", "least_change_taken_as_resolved": "57%"}, "Tauc gap": {"bar": "missed, with an error in a change of 23%, against a bar of 9% and 39% for predicting no change", "least_change_taken_as_resolved": "26%"}, "mean bond length": {"bar": "missed, with an error in a change of 2.7% among films, against a bar of 2% and 22% for predicting no change", "least_change_taken_as_resolved": "4%"}, "mean coordination number": {"bar": "missed, with an error in a change of 13% (15% among films), against a bar of 10% and 69% for predicting no change", "least_change_taken_as_resolved": "17%"}}}, "atoms_in_the_cell": {"Ge": 11, "O": 68, "Si": 23}, "density_g_per_cm3": 2.685, "youngs_modulus_gpa": 63.449, "mean_coordination": 4.059, "mean_bond_length_angstrom": 1.661, "formation_energy_ev_per_atom": -2.582, "static_dielectric_constant": 4.341, "refractive_index": 1.511, "tauc_gap_ev": 5.951, "bulk_modulus_gpa": 36.698, "shear_modulus_gpa": 26.179, "electronic_dielectric_constant": 2.255, "hse06_gap_between_levels_at_gamma_ev": 5.982, "failures": [], "structure_from_the_learned_potential": {"cubic_cell_side_angstrom": 11.625, "positions_angstrom": {"Ge": [[4.081, 9.024, 6.033], [2.517, 3.538, 8.377], [10.931, 3.483, 3.405], [1.738, 7.72, 5.36], [8.777, 3.386, 5.583], [2.408, 11.067, 10.886], [6.106, 6.811, 6.675], [3.475, 5.37, 6.518], [8.819, 8.038, 3.9], [7.616, 2.711, 8.43], [9.257, 5.176, 1.155]], "O": [[0.222, 10.869, 2.611], [7.676, 8.978, 4.807], [1.349, 6.706, 4.013], [5.112, 9.558, 0.999], [2.302, 5.186, 7.825], [6.028, 4.979, 2.851], [0.851, 10.783, 0.022], [7.628, 6.71, 7.47], [10.006, 7.566, 5.075], [1.418, 11.366, 7.015], [9.401, 10.702, 9.709], [1.973, 1.087, 2.875], [0.676, 3.235, 10.782], [10.195, 6.606, 1.351], [0.865, 4.238, 3.261], [6.797, 1.68, 3.235], [3.215, 9.52, 10.864], [3.147, 3.349, 9.993], [7.89, 3.79, 9.77], [5.468, 8.376, 6.964], [10.433, 3.598, 5.094], [8.021, 8.47, 9.524], [0.508, 7.542, 6.569], [10.845, 1.293, 9.698], [7.505, 10.064, 11.612], [7.56, 5.381, 0.771], [9.839, 8.121, 7.696], [9.246, 6.13, 9.389], [11.09, 1.838, 2.854], [2.49, 9.253, 5.104], [2.489, 2.909, 0.996], [10.46, 3.805, 8.968], [7.685, 4.41, 4.741], [0.163, 0.493, 4.939], [5.011, 9.488, 4.576], [3.083, 5.452, 2.488], [5.61, 2.071, 5.603], [3.184, 0.507, 0.41], [9.737, 8.778, 11.48], [11.064, 9.808, 5.954], [9.592, 4.121, 2.492], [3.709, 3.214, 7.104], [2.307, 5.257, 11.603], [5.106, 5.442, 7.163], [6.123, 6.545, 4.948], [8.103, 6.572, 3.267], [3.512, 9.856, 7.495], [9.881, 4.452, 11.344], [8.277, 1.737, 5.355], [1.054, 2.608, 8.253], [4.391, 1.745, 2.351], [3.267, 7.136, 6.11], [8.381, 3.73, 7.228], [3.569, 7.428, 0.813], [4.884, 5.2, 0.542], [2.527, 9.66, 1.764], [6.216, 0.424, 0.959], [6.859, 10.198, 2.691], [3.968, 0.717, 7.223], [2.521, 0.072, 9.294], [6.322, 3.044, 1.042], [2.874, 4.72, 4.998], [8.378, 1.172, 8.639], [5.937, 2.305, 8.21], [6.689, 11.374, 5.064], [0.198, 8.579, 1.384], [9.454, 8.859, 2.512], [10.469, 0.194, 7.383]], "Si": [[0.469, 0.661, 3.353], [4.86, 2.037, 7.031], [8.662, 7.364, 8.524], [2.845, 11.289, 7.747], [10.265, 8.202, 1.258], [3.629, 9.019, 0.734], [5.933, 1.719, 1.878], [2.958, 1.516, 1.661], [3.456, 5.846, 0.969], [11.555, 2.718, 9.44], [11.595, 11.294, 6.328], [2.15, 3.683, 11.259], [10.703, 8.282, 6.352], [2.043, 5.26, 3.699], [6.206, 4.642, 1.276], [0.956, 9.99, 1.465], [6.817, 1.319, 4.798], [8.643, 9.548, 10.576], [9.326, 4.584, 9.838], [9.78, 0.396, 8.848], [6.516, 9.985, 4.267], [6.438, 10.455, 1.143], [6.99, 5.613, 3.97]]}}, "structure_relaxed_by_dft": {"cubic_cell_side_angstrom": 11.613, "positions_angstrom": {"Ge": [[4.076, 9.008, 6.041], [2.511, 3.541, 8.364], [10.914, 3.487, 3.401], [1.737, 7.726, 5.339], [8.766, 3.393, 5.585], [2.403, 11.071, 10.882], [6.11, 6.808, 6.664], [3.477, 5.368, 6.507], [8.813, 8.018, 3.891], [7.598, 2.717, 8.427], [9.237, 5.171, 1.158]], "O": [[0.217, 10.856, 2.62], [7.681, 8.962, 4.812], [1.354, 6.719, 3.981], [5.109, 9.546, 0.995], [2.299, 5.193, 7.818], [6.016, 4.973, 2.837], [0.845, 10.786, 0.036], [7.635, 6.692, 7.456], [10.003, 7.541, 5.062], [1.407, 11.352, 7.015], [9.379, 10.686, 9.695], [1.964, 1.094, 2.879], [0.682, 3.214, 10.769], [10.193, 6.592, 1.347], [0.856, 4.245, 3.243], [6.813, 1.69, 3.232], [3.205, 9.52, 10.854], [3.15, 3.343, 9.979], [7.877, 3.79, 9.773], [5.472, 8.371, 6.974], [10.422, 3.619, 5.094], [8.014, 8.448, 9.517], [0.515, 7.517, 6.556], [10.833, 1.277, 9.689], [7.501, 10.041, 11.603], [7.543, 5.386, 0.758], [9.841, 8.1, 7.69], [9.244, 6.118, 9.392], [11.067, 1.839, 2.854], [2.483, 9.265, 5.099], [2.5, 2.92, 1.003], [10.447, 3.788, 8.964], [7.646, 4.398, 4.75], [0.155, 0.498, 4.94], [5.01, 9.464, 4.579], [3.085, 5.438, 2.474], [5.61, 2.069, 5.592], [3.182, 0.522, 0.418], [9.741, 8.771, 11.464], [11.055, 9.786, 5.941], [9.559, 4.113, 2.5], [3.702, 3.222, 7.083], [2.291, 5.258, 11.579], [5.115, 5.427, 7.14], [6.113, 6.554, 4.931], [8.101, 6.549, 3.256], [3.505, 9.849, 7.499], [9.873, 4.432, 11.345], [8.281, 1.735, 5.362], [1.053, 2.596, 8.234], [4.396, 1.74, 2.369], [3.266, 7.14, 6.097], [8.375, 3.738, 7.231], [3.561, 7.426, 0.816], [4.87, 5.194, 0.52], [2.529, 9.667, 1.768], [6.213, 0.416, 0.975], [6.859, 10.159, 2.69], [3.953, 0.727, 7.218], [2.508, 0.088, 9.29], [6.309, 3.041, 1.034], [2.86, 4.725, 4.986], [8.364, 1.177, 8.626], [5.92, 2.311, 8.2], [6.686, 11.359, 5.052], [0.212, 8.564, 1.386], [9.448, 8.846, 2.505], [10.448, 0.183, 7.374]], "Si": [[0.462, 0.664, 3.356], [4.85, 2.04, 7.014], [8.662, 7.347, 8.516], [2.836, 11.284, 7.744], [10.266, 8.189, 1.253], [3.624, 9.015, 0.734], [5.936, 1.72, 1.883], [2.961, 1.526, 1.676], [3.444, 5.843, 0.955], [11.545, 2.7, 9.428], [11.577, 11.276, 6.321], [2.152, 3.677, 11.246], [10.699, 8.259, 6.342], [2.038, 5.264, 3.68], [6.19, 4.64, 1.26], [0.954, 9.984, 1.473], [6.822, 1.317, 4.794], [8.636, 9.529, 10.564], [9.32, 4.572, 9.837], [9.76, 0.392, 8.836], [6.514, 9.962, 4.267], [6.438, 10.436, 1.146], [6.972, 5.604, 3.961]]}}, "run_times": ["melt and quench on the learned potential PET-MAD-S 1.6, 2 runs (99 atoms): 3,506 to 3,688 s each on 4 vCPUs (Intel Xeon).", "r²SCAN+rVV10 relaxation in VASP, 6 runs (99 to 102 atoms): 552 to 1,271 s each on 16 vCPUs (AMD EPYC, Intel Xeon).", "r²SCAN response to a field in VASP, 4 runs (99 to 102 atoms): 1,110 to 2,840 s each on 16 vCPUs (AMD EPYC, Intel Xeon).", "r²SCAN response to a field in VASP (again, by damped steps, as the Born charges had missed their sum rule), 3 runs (99 atoms): 1,234 to 3,696 s each on 16 vCPUs (AMD EPYC).", "r²SCAN+rVV10 force constants in VASP, 4 runs (99 to 102 atoms): 1,093 to 1,314 s each on 16 vCPUs (AMD EPYC, Intel Xeon).", "r²SCAN+rVV10 elastic constants in VASP, 5 runs (99 to 102 atoms): 1,538 to 2,593 s each on 16 vCPUs (AMD EPYC, Intel Xeon).", "HSE06 levels in VASP, 4 runs (99 to 102 atoms): 191 to 420 s each on 16 vCPUs (AMD EPYC, Intel Xeon).", "r²SCAN optical spectrum in VASP, 4 runs (99 to 102 atoms): 524 to 1,480 s each on 16 vCPUs (AMD EPYC, Intel Xeon).", "melt and quench on the learned potential PET-MAD-S 1.6 (with VASP's single points, to correct its pressure), 4 runs (99 to 102 atoms): 5,595 to 6,265 s each on 4 vCPUs (AMD EPYC).", "r²SCAN+rVV10 elastic constants in VASP, with no result: 1,798 s on 16 vCPUs (AMD EPYC)."]}